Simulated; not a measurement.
{"series": "Ions by the loss of SMe2 from MBr3(SMe2), in the gas", "what_changes": "the central atom, M", "about": "These values are gathered from the members' own records, and the series may have further members that aren't given here. A pair of members is compared in the methods that have both. The methods disagree on it if two put it in opposite orders, each by more than any stated margin, and it's otherwise too close to tell if one is within that margin. Signs are counted likewise. A percentage is null where the mean size is within the margin. Agreement between methods doesn't show that they're right.", "quantities": [{"quantity": "the threshold at 0 K of dissociative ionisation, in eV", "methods_and_checks": ["A threshold is the least energy that an electron has to bring for the parts at rest, with no barrier or resonance calculated, and a negative one means that the step gives out energy. Single points in PySCF, in a triple-zeta basis with diffuse functions (quadruple zeta for CCSD(T)), on ωB97X-D3(BJ) structures, with a shared spin–orbit shift and, unless the value is vertical, zero-point energy. A member may never have been made. Each ion has the lowest form that any start reached. Other isomers weren't searched for, and may lie lower. The check that follows covers only the members that are marked as within it. On 16 measured thresholds of dissociative ionisation (of halomethanes, three hydrides and three carbonyls), ωB97M-V is off by a mean of 0.25 eV (2.1%), which passes the limit of 3% that was set beforehand, as do its trends."], "members": [{"member": "e⁻ + BBr3(SMe2) → BBr3⁺ + Me2S + 2 e⁻", "ωB97M-V": 11.19, "PBE0-D3(BJ)": 11.12, "r²SCAN-D4": 10.96, "B2GP-PLYP-D3(BJ)": 11.19, "CCSD(T)": 11.3}, {"member": "e⁻ + AlBr3(SMe2) → AlBr3⁺ + Me2S + 2 e⁻", "ωB97M-V": 11.68, "PBE0-D3(BJ)": 11.6, "r²SCAN-D4": 11.51, "B2GP-PLYP-D3(BJ)": 11.71, "CCSD(T)": 11.79}, {"member": "e⁻ + GaBr3(SMe2) → GaBr3⁺ + Me2S + 2 e⁻", "ωB97M-V": 11.48, "PBE0-D3(BJ)": 11.38, "r²SCAN-D4": 11.34, "B2GP-PLYP-D3(BJ)": 11.54, "CCSD(T)": 11.58}, {"member": "e⁻ + InBr3(SMe2) → InBr3⁺ + Me2S + 2 e⁻", "ωB97M-V": 11.27, "PBE0-D3(BJ)": 11.15, "r²SCAN-D4": 11.11, "B2GP-PLYP-D3(BJ)": 11.32, "CCSD(T)": 11.36}], "agreement": {"margin": 0.05, "all methods": {"on_each_member's_sign": {"agree": 4, "disagree": 0}, "on_each_pair's_order": {"agree": 5, "disagree": 0, "too_close_to_tell": 1}}, "PBE0-D3(BJ) against ωB97M-V": {"on_each_member's_sign": {"agree": 4, "disagree": 0}, "on_each_pair's_order": {"agree": 5, "disagree": 0, "too_close_to_tell": 1}, "mean_difference": -0.0925, "mean_absolute_difference_as_percent_of_the_mean_size": 0.8, "mean_absolute_difference_in_changes_between_members_as_percent_of_their_mean_size": 10.1}, "r²SCAN-D4 against ωB97M-V": {"on_each_member's_sign": {"agree": 4, "disagree": 0}, "on_each_pair's_order": {"agree": 6, "disagree": 0}, "mean_difference": -0.175, "mean_absolute_difference_as_percent_of_the_mean_size": 1.5, "mean_absolute_difference_in_changes_between_members_as_percent_of_their_mean_size": 16.7}, "B2GP-PLYP-D3(BJ) against ωB97M-V": {"on_each_member's_sign": {"agree": 4, "disagree": 0}, "on_each_pair's_order": {"agree": 6, "disagree": 0}, "mean_difference": 0.035, "mean_absolute_difference_as_percent_of_the_mean_size": 0.3, "mean_absolute_difference_in_changes_between_members_as_percent_of_their_mean_size": 11.9}, "CCSD(T) against ωB97M-V": {"on_each_member's_sign": {"agree": 4, "disagree": 0}, "on_each_pair's_order": {"agree": 6, "disagree": 0}, "mean_difference": 0.103, "mean_absolute_difference_as_percent_of_the_mean_size": 0.9, "mean_absolute_difference_in_changes_between_members_as_percent_of_their_mean_size": 4.2}}}, {"quantity": "the threshold at 0 K of dissociative attachment, with the electron on what remains, in eV", "methods_and_checks": ["A threshold is the least energy that an electron has to bring for the parts at rest, with no barrier or resonance calculated, and a negative one means that the step gives out energy. Single points in PySCF, in a triple-zeta basis with diffuse functions (quadruple zeta for CCSD(T)), on ωB97X-D3(BJ) structures, with a shared spin–orbit shift and, unless the value is vertical, zero-point energy. A member may never have been made. Each ion has the lowest form that any start reached. Other isomers weren't searched for, and may lie lower. Thresholds of attachment aren't checked against measurements."], "members": [{"member": "e⁻ + BBr3(SMe2) → BBr3⁻ + Me2S", "ωB97M-V": 0.03, "PBE0-D3(BJ)": -0.04, "r²SCAN-D4": -0.21, "B2GP-PLYP-D3(BJ)": 0.02, "CCSD(T)": -0.07}, {"member": "e⁻ + AlBr3(SMe2) → AlBr3⁻ + Me2S", "ωB97M-V": -0.2, "PBE0-D3(BJ)": -0.29, "r²SCAN-D4": -0.38, "B2GP-PLYP-D3(BJ)": -0.19, "CCSD(T)": -0.28}, {"member": "e⁻ + GaBr3(SMe2) → GaBr3⁻ + Me2S", "ωB97M-V": -0.94, "PBE0-D3(BJ)": -0.89, "r²SCAN-D4": -0.98, "B2GP-PLYP-D3(BJ)": -0.79, "CCSD(T)": -0.87}, {"member": "e⁻ + InBr3(SMe2) → InBr3⁻ + Me2S", "ωB97M-V": -1.34, "PBE0-D3(BJ)": -1.32, "r²SCAN-D4": -1.43, "B2GP-PLYP-D3(BJ)": -1.25, "CCSD(T)": -1.34}], "agreement": {"margin": 0.05, "all methods": {"on_each_member's_sign": {"agree": 3, "disagree": 0, "too_close_to_tell": 1}, "on_each_pair's_order": {"agree": 6, "disagree": 0}}, "PBE0-D3(BJ) against ωB97M-V": {"on_each_member's_sign": {"agree": 3, "disagree": 0, "too_close_to_tell": 1}, "on_each_pair's_order": {"agree": 6, "disagree": 0}, "mean_difference": -0.0225, "mean_absolute_difference_as_percent_of_the_mean_size": 9.2, "mean_absolute_difference_in_changes_between_members_as_percent_of_their_mean_size": 10.5}, "r²SCAN-D4 against ωB97M-V": {"on_each_member's_sign": {"agree": 3, "disagree": 0, "too_close_to_tell": 1}, "on_each_pair's_order": {"agree": 6, "disagree": 0}, "mean_difference": -0.137, "mean_absolute_difference_as_percent_of_the_mean_size": 21.9, "mean_absolute_difference_in_changes_between_members_as_percent_of_their_mean_size": 14.2}, "B2GP-PLYP-D3(BJ) against ωB97M-V": {"on_each_member's_sign": {"agree": 3, "disagree": 0, "too_close_to_tell": 1}, "on_each_pair's_order": {"agree": 6, "disagree": 0}, "mean_difference": 0.06, "mean_absolute_difference_as_percent_of_the_mean_size": 10.4, "mean_absolute_difference_in_changes_between_members_as_percent_of_their_mean_size": 11.5}, "CCSD(T) against ωB97M-V": {"on_each_member's_sign": {"agree": 3, "disagree": 0, "too_close_to_tell": 1}, "on_each_pair's_order": {"agree": 6, "disagree": 0}, "mean_difference": -0.0275, "mean_absolute_difference_as_percent_of_the_mean_size": 10.0, "mean_absolute_difference_in_changes_between_members_as_percent_of_their_mean_size": 12.2}}}]}